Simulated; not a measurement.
{"formula": "AgCd2InS4", "space_group": "Cm", "property": "band gap", "method": {"name": "HSE06, without phonons or spin–orbit coupling, but for the values that name the coupling", "program": "dft", "known_error": "In our tests on 80 compounds of Cu or Ag, HSE06 missed the measured gap by 0.35 eV on average, and was usually too narrow."}, "structure": {"cell": {"a": 15.053, "b": 4.11, "c": 7.151, "beta": 116.96}, "sites": [["Ag", "2a", 0, 0, 0], ["Cd", "2a", 0.2413, 0, 0.5728], ["Cd", "2a", 0.7507, 0, 0.0965], ["In", "2a", 0.4919, 0, 0.5238], ["S", "2a", 0.1868, 0, 0.1893], ["S", "2a", 0.4279, 0, 0.7795], ["S", "2a", 0.6784, 0, 0.6935], ["S", "2a", 0.9433, 0, 0.2934]], "relaxed_in": "r²SCAN+rVV10", "starting_structure": "a calculated one from the Materials Project"}, "values": {"band_gap_eV": 1.26, "gap_type": "direct", "valence_top_at": "Γ", "conduction_bottom_at": "Γ", "least_direct_gap_eV": 1.26, "band_gap_with_spin_orbit_eV": 1.25}, "ground_state": {"method": "r²SCAN+rVV10", "program": "dft", "energy_above_hull_meV_per_atom": 27, "band_gap_eV": 0.57, "magnetic_order": "none"}, "notes_on_the_results": {"notes": ["The gap with spin–orbit coupling is HSE06's, less the 0.01 eV that the coupling takes from the gap in r²SCAN on this structure."]}, "run_times": {"this_property": ["HSE06 single point with band energies (8 atoms, 80 k-points, bands at 2 k-points): 28 s on 16 vCPUs (AMD EPYC).", "r²SCAN single point, 2 runs (8 atoms): 7 s (48 k-points) and 18 s (192 k-points) on 4 vCPUs (AMD EPYC).", "r²SCAN single point with band energies (8 atoms, 135 k-points, bands at 204 k-points): 14 s on 16 vCPUs (AMD EPYC).", "r²SCAN single point with band energies (8 atoms, 135 k-points, bands at 5 k-points): 13 s on 4 vCPUs (AMD EPYC).", "r²SCAN+SOC single point with band energies (8 atoms, 80 k-points, with a search for the band edges over many further k-points): 27 s on 16 vCPUs (AMD EPYC).", "Together these used 21 vCPU-minutes.", "Of these, the runs added for a study of the band edges with spin–orbit coupling (methods run: r²SCAN, r²SCAN+SOC) used 13 vCPU-minutes.", "A calculation may also rest on runs that weren't added for it."]}}